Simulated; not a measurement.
{"formula": "MgMoO4·H2O", "space_group": "P-1", "property": "point defect", "of": {"defect": "interstitial H"}, "method": {"name": "r²SCAN supercell at one k-point, searched from several starting structures in PBEsol, corrected for its size, and set against HSE06's band edges", "program": "VASP 6.6.1, with our DFT code for the band edges and the permittivity, and pydefect 0.10.1 for the correction"}, "notes": ["The remaining notes are on the crystal's structure and ground state.", "In a wide-gap oxide of Ti, V, Nb, Ta, Mo or W, the gap in r²SCAN is typically 0 to 15% below the measured edge of absorption, by our tests."], "caution": "Some of these results are doubtful; see the notes after them.", "structure": {"cell": {"a": 5.656, "b": 5.832, "c": 6.889, "alpha": 100.8, "beta": 95.12, "gamma": 106.34}, "sites": [["Mg", "2i", 0.1405, 0.2092, 0.1937], ["Mo", "2i", 0.2449, 0.3787, 0.7489], ["O", "2i", 0.1202, 0.1386, 0.8758], ["O", "2i", 0.1428, 0.2687, 0.4944], ["O", "2i", 0.1425, 0.6342, 0.8303], ["O", "2i", 0.4085, 0.0295, 0.2173], ["O", "2i", 0.4243, 0.5292, 0.2066], ["H", "2i", 0.3691, 0.8525, 0.1895], ["H", "2i", 0.424, 0.9057, 0.8126]], "relaxed_in": "r²SCAN", "starting_structure": "a measured one from the Crystallography Open Database"}, "values": {"host_band_gap_eV": 5.69, "stable_charges": [1, 0, -1], "transition_levels": [{"charges": "+1/0", "above_valence_band_eV": 4.24, "below_conduction_band_eV": 1.46}, {"charges": "0/-1", "above_valence_band_eV": 4.42, "below_conduction_band_eV": 1.28}], "formation_energy_with_fermi_level_at_valence_band_top_eV": {"+1": -2.38, "0": 1.86, "-1": 6.28}, "formation_energy_with_fermi_level_in_mid_gap_eV": 0.47, "growth_for_these_energies": {"favours_the_defect": "most", "chemical_potentials_from_elements_at_0_K_eV": {"H": -0.71}, "in_equilibrium_with": ["H₂ gas at 1000 K and 1 bar"]}, "opposite_growth": {"chemical_potentials_from_elements_at_0_K_eV": {"H": -1.07}, "in_equilibrium_with": ["O₂ gas at 1000 K and 1 bar", "solid MgMoO₄ from the Materials Project"], "adds_to_formation_energy_eV": 0.36}, "unpaired_electrons": {"+1": 0, "0": 1, "-1": 0}, "capture_of_a_carrier": {"charge_before": 0, "captures": "hole", "zero_phonon_line_eV": 4.24, "relaxation_energy_eV": 1.35, "mean_phonon_energy_meV": 93, "huang_rhys_factor": 14.6, "classical_barrier_to_nonradiative_capture_eV": 1.53, "emission_peak_if_radiative_eV": 2.88, "emission_width_at_300_K_eV": 0.86}}, "ground_state": {"method": "r²SCAN", "program": "our DFT code", "energy_above_hull_meV_per_atom": 0, "magnetic_order": "none"}, "notes_on_the_results": {"notes": ["Charges from +1 to −1 were calculated, in a supercell of 90 atoms whose images lie 9.8 Å apart. There, at one mean-value k-point, away from Γ, VASP relaxed about 16 defect structures with PBEsol, and then, with r²SCAN, the best at each charge that the defect held. A relaxation stops, often at its first step in the second functional, once it is predicted to gain under 4 meV more in the first or 8 meV in the second, and that gain is counted. One that runs out of steps may have up to 50 meV left. The size correction (after Kumagai and Oba) uses a static permittivity of 5.4 to 7.4 by axis.", "Aligned by the mean electrostatic potential, HSE06's valence-band top lies 0.74 eV below r²SCAN's, and its conduction-band bottom 0.38 eV above r²SCAN's, whose gap is 4.57 eV with the supercell's settings. Unless it is said below, a deep level stays put while those edges move, so its depth changes by that edge's shift.", "At a charge of +1, it has 1 O at 1.03 Å. At a charge of 0, with one unpaired electron and 85% of the atoms' spin on one Mo, it has 1 O at 1.00 Å. At a charge of −1, it has 1 H at 0.77 Å, and one H atom has moved 1.6 Å towards it.", "At a charge of 0 the defect can capture a hole from the valence-band top, which frees 4.24 eV. The atoms then move, by 2.9 amu^½ Å in mass-weighted distance, and give 1.35 eV to phonons, so the emission peaks at 2.88 eV. Of that relaxation, 0.33 eV is the correction for the cell's size, mostly for the ions' polarisation beyond it. The motion and its forces are only those within the cell. By the forces that set off that motion, the phonons' mean energy is 93 meV, and so the Huang–Rhys factor is 15. That makes the band 0.84 eV wide at half its height in the cold, and 0.86 eV at 300 K. The two states' parabolas cross 1.5 eV up, which is the classical barrier to capture without light. Any error in HSE06's gap passes into these energies. Stiff modes rule the phonons' mean energy, so the Huang–Rhys factor is a lower bound. The hole is taken from its band's edge, though by this method it first traps itself in this crystal, by 0.91 eV, which would lower the zero-phonon line by as much. In our tests in GaN, this method's emission peaks were 0.15 to 0.9 eV too low.", "Where this defect's charge is −1, an atom has left its site, or a carrier lies some way off, so the defect has no clear centre. The size correction's point charge is then put at whichever of several places, among the defect's parts, makes the correction largest. One point charge describes so extended a defect only roughly, so that energy and its levels are less sure.", "H₂ and O₂ are taken as no richer than at 1000 K and 1 bar, and all else is at 0 K. Steam and hydrogen's other gaseous compounds are counted only as solids at 0 K, so in a crystal that hydrogen reduces easily the true formation energy is higher. With the Fermi level less than 2.38 eV above the valence-band top its energy is below zero, so it would form until it had pushed the Fermi level back.", "The charge 0 is stable by only 0.09 eV, which is within this method's error, so it may not be stable at all. Only its likeliest places were calculated, so a lower one may have been missed. Only the nearest neighbours are listed, so longer bonds may be left out. In such a compound of Mo, HSE06's gap may be too wide as well as too narrow, and the levels' depths err with it. The edges' error also passes into the formation energies of charged states, and of those with a shallow or localised carrier.", "At −1 the search also started from H₂, which this H may form by taking one of the host's protons. Where that left a charge with several likely forms, r²SCAN relaxed each, and chose among them. A lower form that none of the starts leads to isn't ruled out."], "on_the_method": {"known_error": "This sort of defect wasn't checked systematically, but donors' levels deeper than 0.1 eV were 0.4 eV from measured ones on average, and anion vacancies' 0.6 eV; formation energies were 0.5 eV off for Schottky and Frenkel pairs, nearly all in halides, and a like calculation of neutral oxygen vacancies was 0.8 eV off."}}, "run_times": {"this_property": ["Our DFT code, r²SCAN single point (18 atoms, 48 k-points): 9 s on 4 vCPUs (AMD EPYC).", "Our DFT code, HSE06 single point with band energies (18 atoms, 30 k-points, bands at 4 k-points): 66 s on 16 vCPUs (AMD EPYC).", "Our DFT code, r²SCAN single point with band energies (18 atoms, 100 k-points, bands at 4 k-points): 9 s on 16 vCPUs (AMD EPYC).", "Our DFT code, r²SCAN DFPT Γ-point phonons, permittivity and Born charges with their ground state (18 atoms, 48 k-points, further k-points of its own for the field's response): 34 s on 16 vCPUs (AMD EPYC).", "pydefect, finite-size charge corrections, 18 runs: 2 to 3 s each on 4 vCPUs, summing to 41 s.", "Its runs, timed or not, include those on the perfect crystal, and any on an element, but not those behind its hull of competing phases."]}}